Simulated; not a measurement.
{"case": "Mn in place of Al, Ga or In at the interface of In₀.₅Al₀.₅As on In₀.₅Ga₀.₅As(001)", "method": "The results below are calculated by density functional theory, and not measured. Each follows the name of its functional. The learned potential PET-MAD relaxed 141 starting structures. From its lowest and displacements of the best, r²SCAN in our DFT code (PAW, 500 eV, Gaussian smearing of 0.1 eV) relaxed 23 to 0.02 eV/Å on a shifted 3×3 k-mesh, and gave the listed sites' values on 7×7. The cell keeps the clean superlattice's size. HSE06, also in our DFT code, ran on the whole cell at r²SCAN's structures. Its value is its difference from r²SCAN on 2×2, added to r²SCAN's. Taking that on 2×2 with another shift instead moves the energies and shifts that are given by up to 0.02 eV. For 2 of HSE06's sites our DFT code warned that a state with a gap or unpaired electrons might lie lower, which wasn't pursued. Band edges are the bulk crystal's in the same functional, placed in the cell by the potential at its atoms. A site has spin only where a moment is given, but HSE06 also allows it on the others that have no wide gap. Nothing has spin–orbit coupling.", "check_against_measurements": "Eight partition energies, of B, P and As between Si or Ge and SiGe and of Be and Zn at junctions on GaAs and InP, were compared with values worked out from measured concentrations, after scaling to the measured alloy where that differed. r²SCAN had the preferred side right in all eight and missed them by 0.05 eV (root mean square), and HSE06 by 0.07 eV, against 0.12 eV for guessing no preference. Arsenic was tested only against Ge, and the values on Si are means over two ordered alloys, of which that with 25% Ge gave P no preference. No measurement tested the segregation energies to the interface itself, the shifts, the offsets, any interstitial, any other dopant or host, or any other sort of junction.", "numerical_checks": "In 13 cases at such junctions, r²SCAN single points in VASP came within 0.02 eV of our DFT code's for one segregation energy each and any shift, and a finer k-mesh moved those by up to 0.02 eV. A longer search found no lower site for that energy. In eight more, with Li, Na, Cu, Br, Tl, Pb, Sc and Cd, r²SCAN in VASP came within 0.03 eV.", "limits": "This is one ordered interface at 0 K, with one dopant atom in each cell. It has no steps, dislocations, vacancies, clusters or second phases, which can dominate a real sample, and nothing tests whether so much of the dopant would dissolve.", "interface": "Calculated figures here are r²SCAN's, unless another method is named. The cell is a coherent (001) superlattice of 29 Å of In₀.₅Ga₀.₅As and 29 Å of In₀.₅Al₀.₅As, in the zinc-blende structure, at r²SCAN's lattice constant of In₀.₅Ga₀.₅As (a = 5.890 Å). The In₀.₅Al₀.₅As is stretched by 0.1% in the plane. The In₀.₅Ga₀.₅As is an ordered stand-in for the random alloy, in which every As has two In and two Ga neighbours. Its cations have the CuAu order, along an axis in the interface's plane. The In₀.₅Al₀.₅As is an ordered stand-in for the random alloy, in which every As has two In and two Al neighbours. Its cations have the CuAu order, along an axis in the interface's plane. The two crystals share a plane of As at each interface, which is counted with the crystal below it. The atoms and the period were relaxed in r²SCAN from the ideal lattice's sites. No intermixed or stepped interface was tried, and there are no dislocations.", "definitions": "The segregation energy is that of the cell with Mn on the lowest site found at the interface, less that with it on the lowest found in one side's interior, both in place of Al, Ga or In. It is negative where the dopant prefers the interface, which reaches from about 4.6 Å under the boundary to 3.7 Å over it. The boundary is the height at which In₀.₅Ga₀.₅As, below, meets In₀.₅Al₀.₅As. The energies in sites count from that lowest site at the interface. Every cell is neutral and has one dopant, so in an interior too the dopants form a sheet. Its carriers can pass to the other side, 1 to 2 nm away, so that reference isn't a bulk crystal's at a set Fermi level. The shift is the rise that the dopant gives to the bands of In₀.₅Al₀.₅As against those of In₀.₅Ga₀.₅As, from the electrostatic potential at each side's deep atoms, followed along its slope to the boundary. Only one of the cell's two interfaces is doped. An offset is the edge of In₀.₅Al₀.₅As less that of In₀.₅Ga₀.₅As. Sites that replace different atoms are compared at the chemical potentials that the crystals InAs, GaAs and AlAs set. It wasn't tried in place of As or as an interstitial, where it may lie lower.", "warnings": ["There is no value at a lower density, so how far the results are from a lone dopant's is untested."], "dopant_density_in_1e14_per_cm2": 1.44, "segregation_energy_eV": {"from the interior of In₀.₅Ga₀.₅As": {"r2SCAN": 0.02, "HSE06": 0.02}, "from the interior of In₀.₅Al₀.₅As": {"r2SCAN": -0.1, "HSE06": -0.07}}, "band_offset_shift_eV": {"r2SCAN": null, "HSE06": null}, "lowest_site_at_the_interface": {"relaxed_in": "r2SCAN", "place": "the fourth atomic layer of In₀.₅Ga₀.₅As", "sort": "in place of Ga", "height_over_the_boundary_A": -4.4, "neighbours": "4 As at 2.50 to 2.51 Å", "replaces_atom": 67, "moment_muB": {"r2SCAN": 4.0}}, "partition_energy_eV": {"inside In₀.₅Al₀.₅As less inside In₀.₅Ga₀.₅As": {"r2SCAN": 0.12, "HSE06": 0.09}}, "band_offsets_eV": {"r2SCAN": {"clean": {"valence": -0.21, "conduction": 0.67}}, "HSE06": {"clean": {"valence": -0.21, "conduction": 0.61}}}, "sites": [{"relaxed_in": "r2SCAN", "place": "the interior of In₀.₅Ga₀.₅As", "sort": "in place of In", "height_over_the_boundary_A": -16.2, "neighbours": "4 As at 2.50 Å", "replaces_atom": 33, "moment_muB": {"r2SCAN": 4.0}, "counts_as_the_interface": false, "energy_eV": {"r2SCAN": 0.09}}, {"relaxed_in": "r2SCAN", "place": "the interior of In₀.₅Ga₀.₅As", "sort": "in place of Ga", "height_over_the_boundary_A": -16.2, "neighbours": "4 As at 2.51 Å", "replaces_atom": 35, "moment_muB": {"r2SCAN": 4.0}, "counts_as_the_interface": false, "energy_eV": {"r2SCAN": -0.02, "HSE06": -0.02}}, {"relaxed_in": "r2SCAN", "place": "the eighth atomic layer of In₀.₅Ga₀.₅As", "sort": "in place of Ga", "height_over_the_boundary_A": -10.3, "neighbours": "4 As at 2.51 Å", "replaces_atom": 51, "moment_muB": {"r2SCAN": 4.0}, "counts_as_the_interface": false, "energy_eV": {"r2SCAN": -0.02}}, {"relaxed_in": "r2SCAN", "place": "the fourth atomic layer of In₀.₅Ga₀.₅As", "sort": "in place of Ga", "height_over_the_boundary_A": -4.4, "neighbours": "4 As at 2.50 to 2.51 Å", "replaces_atom": 67, "moment_muB": {"r2SCAN": 4.0}, "counts_as_the_interface": true, "energy_eV": {"r2SCAN": 0.0, "HSE06": 0.0}, "band_offset_shift_eV": {"r2SCAN": null, "HSE06": null}}, {"relaxed_in": "r2SCAN", "place": "the fourth atomic layer of In₀.₅Ga₀.₅As", "sort": "in place of In", "height_over_the_boundary_A": -4.4, "neighbours": "4 As at 2.50 Å", "replaces_atom": 65, "moment_muB": {"r2SCAN": 4.0}, "counts_as_the_interface": true, "energy_eV": {"r2SCAN": 0.1}, "band_offset_shift_eV": {"r2SCAN": null}}, {"relaxed_in": "r2SCAN", "place": "the second atomic layer of In₀.₅Ga₀.₅As", "sort": "in place of Ga", "height_over_the_boundary_A": -1.5, "neighbours": "4 As at 2.50 to 2.51 Å", "replaces_atom": 75, "moment_muB": {"r2SCAN": 4.0}, "counts_as_the_interface": true, "energy_eV": {"r2SCAN": 0.01, "HSE06": 0.0}, "band_offset_shift_eV": {"r2SCAN": null, "HSE06": null}}, {"relaxed_in": "r2SCAN", "place": "the first atomic layer of In₀.₅Al₀.₅As", "sort": "in place of Al", "height_over_the_boundary_A": 1.5, "neighbours": "4 As at 2.51 Å", "replaces_atom": 83, "moment_muB": {"r2SCAN": 4.1}, "counts_as_the_interface": true, "energy_eV": {"r2SCAN": 0.05}, "band_offset_shift_eV": {"r2SCAN": null}}, {"relaxed_in": "r2SCAN", "place": "the interior of In₀.₅Al₀.₅As", "sort": "in place of In", "height_over_the_boundary_A": 13.2, "neighbours": "4 As at 2.51 Å", "replaces_atom": 113, "moment_muB": {"r2SCAN": 4.0}, "counts_as_the_interface": false, "energy_eV": {"r2SCAN": 0.21}}, {"relaxed_in": "r2SCAN", "place": "the interior of In₀.₅Al₀.₅As", "sort": "in place of Al", "height_over_the_boundary_A": 13.2, "neighbours": "4 As at 2.51 Å", "replaces_atom": 115, "moment_muB": {"r2SCAN": 4.1}, "counts_as_the_interface": false, "energy_eV": {"r2SCAN": 0.1, "HSE06": 0.07}}], "change_in_an_electrons_potential_energy": {"about": "In r²SCAN, with the dopant on that lowest site: the median over the other atoms in slices of 4 Å, against the deep atoms of In₀.₅Ga₀.₅As.", "height_over_the_boundary_A": [-26, -22, -18, -14, -10, -6, -2, 1, 6, 10, 14, 18, 22, 26, 29], "eV": [-0.02, -0.02, -0.02, 0.0, 0.04, 0.1, 0.12, 0.08, 0.04, 0.03, 0.02, 0.01, 0.0, -0.01, -0.02]}, "why_null": ["For r²SCAN's shift, HSE06's shift and a shift in sites: the doped cell has a partly filled band or bent bands, so that the shift depends on where it's read."], "structures": {"about": "Cartesian positions in Å, both relaxed in r²SCAN. The doped one has the lowest site at the interface, and began from PET-MAD's relaxed structure. Atoms count from 1.", "cell": [[8.3297, 0.0, 0.0], [0.0, 8.3297, 0.0], [0.0, 0.0, 58.8056]], "boundary_z": 28.64, "clean": ["In -0.001 0.000 0.704", "In 4.164 4.165 0.704", "Ga 4.164 0.000 0.711", "Ga -0.001 4.165 0.711", "As 2.163 -0.084 2.178", "As 6.328 4.081 2.178", "As 6.165 0.085 2.178", "As 2.000 4.249 2.178", "In 2.082 2.082 3.646", "In 6.247 6.247 3.646", "Ga 2.082 6.247 3.648", "Ga 6.247 2.082 3.648", "As 4.247 1.999 5.118", "As 0.082 6.164 5.118", "As 4.082 6.330 5.118", "As -0.083 2.166 5.118", "In -0.001 0.000 6.588", "In 4.164 4.165 6.588", "Ga 4.164 0.000 6.588", "Ga -0.001 4.165 6.588", "As 2.165 -0.083 8.059", "As 6.330 4.082 8.059", "As 6.164 0.083 8.059", "As 1.999 4.248 8.059", "In 2.082 2.082 9.529", "In 6.247 6.247 9.529", "Ga 2.082 6.247 9.529", "Ga 6.247 2.082 9.529", "As 4.247 1.999 11.000", "As 0.082 6.164 11.000", "As 4.081 6.330 11.000", "As -0.084 2.165 11.000", "In 0.000 0.000 12.470", "In 4.164 4.165 12.470", "Ga 4.164 0.000 12.470", "Ga -0.001 4.165 12.470", "As 2.165 -0.083 13.941", "As 6.330 4.082 13.941", "As 6.164 0.083 13.941", "As 1.999 4.248 13.941", "In 2.082 2.082 15.411", "In 6.247 6.247 15.411", "Ga 2.082 6.247 15.411", "Ga 6.247 2.082 15.411", "As 4.247 1.999 16.882", "As 0.082 6.164 16.882", "As 4.081 6.330 16.882", "As -0.084 2.165 16.882", "In -0.001 0.000 18.353", "In 4.164 4.165 18.353", "Ga 4.164 0.000 18.352", "Ga -0.001 4.165 18.352", "As 2.165 -0.083 19.823", "As 6.330 4.082 19.823", "As 6.164 0.083 19.823", "As 1.999 4.248 19.823", "In 2.082 2.083 21.294", "In 6.247 6.247 21.294", "Ga 2.082 6.247 21.293", "Ga 6.247 2.082 21.293", "As 4.248 2.000 22.764", "As 0.083 6.165 22.764", "As 4.081 6.330 22.764", "As -0.084 2.165 22.764", "In -0.001 0.000 24.235", "In 4.164 4.165 24.235", "Ga 4.164 0.000 24.233", "Ga -0.001 4.165 24.233", "As 2.166 -0.081 25.704", "As 6.331 4.083 25.704", "As 6.162 0.082 25.704", "As 1.997 4.246 25.704", "In 2.082 2.083 27.178", "In 6.247 6.247 27.178", "Ga 2.082 6.247 27.171", "Ga 6.247 2.082 27.170", "As 4.251 1.997 28.646", "As 0.086 6.162 28.646", "As 4.077 6.333 28.646", "As -0.088 2.168 28.646", "In -0.001 0.000 30.116", "In 4.164 4.165 30.116", "Al 4.164 0.000 30.113", "Al -0.001 4.165 30.113", "As 2.172 -0.088 31.584", "As 6.337 4.077 31.584", "As 6.156 0.088 31.584", "As 1.992 4.253 31.585", "In 2.082 2.082 33.056", "In 6.247 6.247 33.056", "Al 2.082 6.247 33.054", "Al 6.247 2.082 33.054", "As 4.254 1.994 34.525", "As 0.089 6.158 34.525", "As 4.074 6.337 34.525", "As -0.091 2.172 34.525", "In -0.001 0.000 35.995", "In 4.164 4.165 35.995", "Al 4.164 0.000 35.994", "Al -0.001 4.165 35.994", "As 2.171 -0.089 37.464", "As 6.336 4.076 37.464", "As 6.157 0.089 37.465", "As 1.992 4.254 37.465", "In 2.082 2.083 38.934", "In 6.247 6.247 38.934", "Al 2.082 6.248 38.934", "Al 6.247 2.083 38.934", "As 4.254 1.994 40.404", "As 0.089 6.158 40.404", "As 4.075 6.337 40.404", "As -0.090 2.172 40.404", "In -0.001 0.000 41.874", "In 4.164 4.165 41.874", "Al 4.164 0.000 41.874", "Al -0.001 4.165 41.874", "As 2.171 -0.089 43.344", "As 6.336 4.076 43.344", "As 6.157 0.090 43.344", "As 1.993 4.254 43.344", "In 2.082 2.083 44.813", "In 6.247 6.248 44.813", "Al 2.082 6.248 44.814", "Al 6.247 2.083 44.814", "As 4.253 1.993 46.283", "As 0.089 6.158 46.283", "As 4.075 6.337 46.283", "As -0.090 2.172 46.283", "In -0.001 0.000 47.753", "In 4.164 4.165 47.753", "Al 4.164 0.000 47.753", "Al -0.001 4.165 47.753", "As 2.171 -0.089 49.223", "As 6.336 4.076 49.223", "As 6.158 0.090 49.223", "As 1.993 4.255 49.223", "In 2.082 2.083 50.692", "In 6.247 6.248 50.692", "Al 2.082 6.248 50.693", "Al 6.247 2.083 50.693", "As 4.253 1.993 52.163", "As 0.088 6.158 52.163", "As 4.075 6.337 52.163", "As -0.090 2.172 52.163", "In -0.001 0.000 53.631", "In 4.164 4.165 53.631", "Al 4.164 0.000 53.634", "Al -0.001 4.165 53.634", "As 2.170 -0.090 55.103", "As 6.334 4.075 55.103", "As 6.159 0.090 55.103", "As 1.994 4.255 55.103", "In 2.082 2.083 56.571", "In 6.247 6.248 56.571", "Al 2.082 6.248 56.575", "Al 6.247 2.083 56.575", "As 4.250 1.996 58.042", "As 0.085 6.160 58.042", "As 4.079 6.334 58.042", "As -0.086 2.170 58.042"], "doped": ["In 0.010 0.005 0.705", "In 4.174 4.170 0.705", "Ga 4.174 0.005 0.712", "Ga 0.010 4.170 0.712", "As 2.173 -0.080 2.179", "As 6.338 4.085 2.179", "As 6.175 0.089 2.179", "As 2.010 4.254 2.179", "In 2.092 2.087 3.647", "In 6.256 6.252 3.647", "Ga 2.092 6.252 3.649", "Ga 6.256 2.087 3.649", "As 4.256 2.003 5.119", "As 0.092 6.168 5.118", "As 4.091 6.335 5.119", "As -0.074 2.170 5.118", "In 0.008 0.004 6.588", "In 4.173 4.169 6.588", "Ga 4.173 0.004 6.589", "Ga 0.008 4.169 6.588", "As 2.173 -0.079 8.059", "As 6.339 4.086 8.058", "As 6.173 0.087 8.059", "As 2.007 4.251 8.058", "In 2.089 2.086 9.529", "In 6.255 6.251 9.529", "Ga 2.089 6.251 9.528", "Ga 6.255 2.087 9.528", "As 4.256 2.004 10.997", "As 0.090 6.168 10.999", "As 4.088 6.333 10.997", "As -0.076 2.170 11.000", "In 0.006 0.004 12.469", "In 4.170 4.169 12.469", "Ga 4.171 0.004 12.465", "Ga 0.006 4.169 12.471", "As 2.174 -0.076 13.935", "As 6.335 4.086 13.939", "As 6.168 0.085 13.935", "As 2.006 4.253 13.940", "In 2.088 2.087 15.410", "In 6.251 6.252 15.411", "Ga 2.093 6.256 15.406", "Ga 6.246 2.083 15.406", "As 4.251 2.004 16.881", "As 0.094 6.176 16.869", "As 4.087 6.338 16.881", "As -0.085 2.166 16.869", "In 0.003 0.006 18.350", "In 4.168 4.171 18.352", "Ga 4.168 0.007 18.359", "Ga 0.004 4.171 18.325", "As 2.165 -0.081 19.822", "As 6.349 4.115 19.796", "As 6.171 0.098 19.823", "As 1.987 4.230 19.797", "In 2.122 2.083 21.307", "In 6.216 6.262 21.305", "Ga 2.053 6.222 21.263", "Ga 6.282 2.126 21.265", "As 4.316 2.011 22.733", "As 0.064 6.179 22.767", "As 4.021 6.342 22.729", "As -0.058 2.172 22.767", "In 0.002 0.011 24.264", "In 4.166 4.178 24.220", "Mn 4.172 0.011 24.235", "Ga 0.002 4.175 24.238", "As 2.173 -0.131 25.737", "As 6.331 4.122 25.710", "As 6.165 0.160 25.742", "As 2.003 4.238 25.710", "In 2.095 2.058 27.175", "In 6.241 6.299 27.177", "Ga 2.049 6.233 27.206", "Ga 6.287 2.128 27.206", "As 4.265 2.016 28.654", "As 0.064 6.164 28.678", "As 4.071 6.347 28.654", "As -0.056 2.198 28.677", "In 0.003 0.017 30.126", "In 4.168 4.182 30.124", "Al 4.168 0.017 30.118", "Al 0.004 4.181 30.149", "As 2.177 -0.069 31.595", "As 6.334 4.086 31.605", "As 6.159 0.102 31.595", "As 2.003 4.276 31.606", "In 2.086 2.099 33.066", "In 6.251 6.263 33.066", "Al 2.090 6.270 33.069", "Al 6.247 2.093 33.068", "As 4.256 2.007 34.539", "As 0.094 6.175 34.535", "As 4.082 6.354 34.539", "As -0.087 2.187 34.535", "In 0.005 0.016 36.004", "In 4.170 4.181 36.004", "Al 4.170 0.016 36.008", "Al 0.005 4.181 36.003", "As 2.176 -0.075 37.476", "As 6.342 4.090 37.474", "As 6.164 0.105 37.475", "As 1.998 4.269 37.473", "In 2.089 2.098 38.942", "In 6.254 6.262 38.942", "Al 2.088 6.261 38.943", "Al 6.254 2.098 38.943", "As 4.260 2.006 40.412", "As 0.095 6.171 40.413", "As 4.082 6.350 40.412", "As -0.082 2.186 40.412", "In 0.008 0.014 41.880", "In 4.173 4.178 41.880", "Al 4.172 0.013 41.881", "Al 0.007 4.178 41.882", "As 2.179 -0.078 43.350", "As 6.344 4.087 43.351", "As 6.166 0.101 43.350", "As 2.001 4.266 43.350", "In 2.091 2.094 44.819", "In 6.256 6.259 44.819", "Al 2.091 6.259 44.819", "Al 6.255 2.094 44.819", "As 4.262 2.003 46.289", "As 0.097 6.168 46.289", "As 4.084 6.347 46.288", "As -0.081 2.182 46.288", "In 0.009 0.010 47.757", "In 4.174 4.175 47.757", "Al 4.174 0.010 47.758", "Al 0.009 4.175 47.758", "As 2.181 -0.081 49.227", "As 6.345 4.084 49.227", "As 6.167 0.098 49.227", "As 2.003 4.263 49.227", "In 2.092 2.091 50.696", "In 6.257 6.256 50.696", "Al 2.092 6.256 50.697", "Al 6.257 2.091 50.696", "As 4.263 2.000 52.166", "As 0.098 6.165 52.166", "As 4.085 6.345 52.166", "As -0.079 2.180 52.166", "In 0.010 0.007 53.634", "In 4.175 4.172 53.633", "Al 4.174 0.007 53.636", "Al 0.010 4.172 53.636", "As 2.180 -0.084 55.106", "As 6.345 4.081 55.105", "As 6.169 0.096 55.105", "As 2.004 4.261 55.105", "In 2.092 2.089 56.573", "In 6.257 6.253 56.572", "Al 2.092 6.253 56.577", "Al 6.257 2.089 56.577", "As 4.260 2.001 58.044", "As 0.095 6.165 58.044", "As 4.089 6.340 58.043", "As -0.076 2.175 58.043"]}, "run_times": ["r²SCAN relaxation in our DFT code (160 atoms): 386 s on 16 vCPUs (AMD EPYC).", "search of the dopant's sites with the learned potential PET-MAD (160 atoms): 305 s on 16 vCPUs (AMD EPYC).", "r²SCAN relaxation in our DFT code, 23 runs (160 atoms): 474 to 749 s each on 32 vCPUs (AMD EPYC).", "r²SCAN single point in our DFT code, 13 runs (2 to 160 atoms): 6 to 707 s each on 16 vCPUs (AMD EPYC, Intel Xeon).", "r²SCAN single point in our DFT code, 9 runs (160 atoms): 566 to 936 s each on 60 vCPUs (Intel Xeon).", "r²SCAN single point in our DFT code (160 atoms): 382 s on 32 vCPUs (AMD EPYC).", "HSE06 single point in our DFT code, 2 runs (160 atoms): 187 to 209 s each on 32 vCPUs (AMD EPYC).", "HSE06 single point in our DFT code, 8 runs (160 atoms): 313 to 1,689 s each on 60 vCPUs (AMD EPYC, Intel Xeon).", "run in our DFT code that needed a larger machine, 2 runs (160 atoms): 596 to 1,101 s each on 60 vCPUs (Intel Xeon).", "HSE06 single point in our DFT code, 2 runs (2 atoms): 10 to 11 s each on 16 vCPUs (AMD EPYC).", "r²SCAN band edges of a bulk crystal in our DFT code, 4 runs (8 atoms): 7 to 19 s each on 16 vCPUs (AMD EPYC).", "HSE06 band edges of a bulk crystal in our DFT code, 2 runs (8 atoms): 29 to 33 s each on 16 vCPUs (AMD EPYC)."]}